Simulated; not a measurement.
{"formula": "ReO3", "space_group": "Pm-3m", "property": "orbital make-up of the electronic states", "method": {"name": "r²SCAN, with Löwdin's projections of the states", "program": "our DFT code", "known_error": "In our tests on 61 crystals, our DFT code and VASP agreed within 0.05 eV on a centre and 1 point on a share nine times in ten, but another choice of orbitals often changes a share by 10 to 60% of itself, and typically moves a centre by 0.1 eV, or by 0.3 for an early metal's d and 0.7 for a metal's p."}, "notes": ["Our DFT code projects the states on free atoms' orbitals, made orthogonal by Löwdin's method, and our own script averages over energy, so counts and shares are approximate.", "A shell's centre is the mean energy of the middle 80% of its filled states, over all its element's atoms, and its marks are the means around their 10% and 90% points. Its count includes its share of the bonds, so a formally empty shell has one too.", "What a shell has below the lowest energy that is counted, as in the 2s bands of N, O and F, is left out, so its count can be short.", "Energies are from the Fermi level, and states are counted down to −12 eV. A shell may have gaps between its marks, so its centre is a mean and needn't be a level. Weight in a distant band can pull a mark far out, and the centre too.", "Densities of states are of both spins, and are converged to about 5%, except beside narrow peaks and in dips. Those at the Fermi level are averaged over about 0.1 eV, so beside a steep edge they take in its tail.", "The rest of the states lies in shells that aren't named, such as most elements' outer s, or in no orbital, as between the atoms. Most metals' empty p shells aren't projected on, so their neighbours' counts and shares take in part of that weight.", "These states are calculated without spin–orbit coupling, which would split Re 5d."], "structure": {"cell": {"a": 3.746}, "sites": [["Re", "1a", 0, 0, 0], ["O", "3d", 0.5, 0, 0]], "relaxed_in": "r²SCAN", "starting_structure": "a calculated one from the Materials Project"}, "values": {"filled_shells": {"Re 5d": {"electrons_per_atom": 4.1, "centre_eV": -6.06, "lower_mark_eV": -9.2, "upper_mark_eV": -1.0}, "O 2p": {"electrons_per_atom": 4.8, "centre_eV": -4.92, "lower_mark_eV": -8.3, "upper_mark_eV": -2.4}}, "states_at_the_fermi_level_per_eV_per_atom": 0.21, "mean_states_per_eV_per_atom_in_ranges_from_the_fermi_level": {"−1.5 to 0 eV": 0.15, "−0.3 to 0 eV": 0.2, "0 to 0.3 eV": 0.25, "0 to 1.5 eV": 0.32}, "shares_at_the_fermi_level_percent": {"Re 5d": 62, "O 2p": 36, "the rest": 2}, "states_at_the_fermi_level_per_eV_per_atom_of_its_element": {"Re 5d": 0.52, "O 2p": 0.1}}, "ground_state": {"method": "r²SCAN", "program": "our DFT code", "energy_above_hull_meV_per_atom": 0, "magnetic_order": "none"}, "notes_on_the_results": {"notes": ["Within 1.5 eV of the Fermi level the density of states, per eV and atom and averaged over about 0.1 eV, is highest (0.55) at the upper end of that range. Within 1.5 eV of the Fermi level it is lowest (0.087) at the lower end of that range.", "The remaining notes are on the crystal's structure and ground state.", "The crystal's relaxation began in space group Im-3 with 16 atoms in the primitive cell, and ended within 0.03 Å of the higher symmetry of space group Pm-3m."]}, "run_times": {"this_property": ["Our DFT code, r²SCAN single point with density of states (16 atoms, 7×7×7 k-mesh, 13×13×13 k-mesh for the density of states): 15 s on 16 vCPUs (AMD EPYC)."]}}